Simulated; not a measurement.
{"formula": "MnPd3O8", "space_group": "R-3m", "property": "refractive index and optical absorption", "method": {"name": "r²SCAN by independent particles, moved to HSE06's gap, without excitons, local fields, phonons or spin–orbit coupling", "program": "dft", "known_error": "We have no test on magnets, and in our tests on 54 other crystals with direct gaps over 1.2 eV, it missed the refractive index measured below the gap by 3% on average."}, "notes": ["In a magnet one shift for all transitions is crude, and those within an ion's own shell, which colour many such crystals, are missing.", "The onsets share the error of HSE06's gap. In our tests on 44 magnetic insulators of 3d metals, HSE06 missed the measured gap, mostly an edge of absorption, by 0.7 eV on average, and was usually too wide.", "The remaining notes are on the crystal's structure and ground state.", "r²SCAN can choose the wrong magnetic order, or give one to a crystal that really has none."], "caution": "The crystal's structure or ground state is in some doubt; see the notes after the results.", "structure": {"cell": {"a": 6.061, "c": 14.107}, "sites": [["Mn", "3a", 0, 0, 0], ["Pd", "9d", 0.5, 0, 0.5], ["O", "6c", 0, 0, 0.2365], ["O", "18h", 0.1422, 0.8578, 0.0836]], "relaxed_in": "r²SCAN", "starting_structure": "a calculated one, made by putting other elements into a structure from the Materials Project or the Crystallography Open Database and relaxing it with the learned potential PET-OMat"}, "values": {"refractive_index_at_long_wavelengths": 2.64, "electronic_permittivity": 6.97, "refractive_index_at_589_nm": 2.85, "refractive_index_at_589_nm_by_polarisation": {"across c": 2.88, "along c": 2.81}, "birefringence_at_long_wavelengths": 0.056, "birefringence_at_589_nm": 0.061, "abbe_number": 9.4, "onset_of_direct_absorption_at_1_per_μm_eV": 3.17, "onset_above_band_gap_eV": 0.06, "onset_of_direct_absorption_at_10_per_μm_eV": 3.31, "direct_absorption_at_589_nm_per_μm": 0, "efficiency_of_an_ideal_solar_cell_0.5_μm_thick_by_direct_absorption_percent": 3.0}, "ground_state": {"method": "r²SCAN", "program": "dft", "energy_above_hull_meV_per_atom": 45, "magnetic_order": "antiferromagnetic"}, "notes_on_the_results": {"notes": ["Every transition is moved up by 1.28 eV, which makes the least direct gap 3.12 eV, as in HSE06. That is also its band gap, to within 0.02 eV.", "The transition across r²SCAN's least direct gap is weak: its Kane energy 2|p|²/m is 0.05 eV, as a mean over polarisations (0.02 across c and 0.10 along c). The first transition at that point whose mean Kane energy is 1 eV or more lies 1.11 eV higher.", "The polarisations' onsets lie close together: their spread, from where one reaches 1 per μm to where all do, is 0.06 eV.", "Up to 10 eV, the mean ε₂, smoothed, has peaks of 14 at 4.9 eV and 3.9 at 8.2 eV.", "Sunlight (AM1.5G) offers 1.3 mA/cm² above the band gap of 3.11 eV, of which a film 500 nm thick on a mirror, with no reflection at its front, absorbs 1.2. With only the radiative loss of a perfect absorber with that gap, a film's efficiency would be 3.0%.", "The remaining notes are on the crystal's structure and ground state.", "Without a U, the gap in r²SCAN of a compound with moments on an open d shell can be several times too narrow."]}, "run_times": {"this_property": ["HSE06 single point with band energies (24 atoms, 36 k-points, bands at 4 k-points, spin-polarised): 96 s on 16 vCPUs (AMD EPYC).", "r²SCAN single point with independent-particle optics, 2 runs (24 atoms, 200 k-points, spin-polarised): 44 s (1 k-point for the optics, 74 empty bands) and 9.5 min (107 empty bands) on 16 vCPUs (AMD EPYC).", "Together these used 3.1 vCPU-hours."]}}